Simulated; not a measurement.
{"property": "capture of carriers at a defect's level", "host": "Hf₀.₅Zr₀.₅O₂ in hafnia's polar orthorhombic form, with Hf and Zr in alternate (001) planes", "formula": "HfZrO4", "space_group": "Pc", "defect": "Ta on a site of Hf next to Y on a site of Hf", "symbol": "Ta_Hf–Y_Hf", "level": "(-1/-2)", "series": ["Capture at the levels of Ta_Hf–Y_Hf in Hf₀.₅Zr₀.₅O₂ in hafnia's polar orthorhombic form, with Hf and Zr in alternate (001) planes", "Capture at the (-1/-2) level of Ta_Hf in Hf₀.₅Zr₀.₅O₂ in hafnia's polar orthorhombic form, with Hf and Zr in alternate (001) planes, alone and with a neighbouring defect", "Capture at the (-1/-2) level of Y_Hf in Hf₀.₅Zr₀.₅O₂ in hafnia's polar orthorhombic form, with Hf and Zr in alternate (001) planes, alone and with a neighbouring defect"], "method": "Every value is calculated by DFT, and not measured, in our plane-wave PAW DFT code. Each is under its method's name: the screened hybrid HSE06; DD-r²SCAN, which is r²SCAN with a share of 1/ε∞ = 0.205 of unscreened exact exchange; the middle-range hybrid HISS; or plain r²SCAN, whose gap is too narrow. The cell has 144 sites, on r²SCAN's lattice, with one mean-value k-point and smooth cutoffs centred on 510 eV (HSE06 and HISS) and 540 eV (DD-r²SCAN and r²SCAN). Each charge's start came from a search of many sites, shapes and spins in r²SCAN and HSE06, on an earlier build. HSE06 relaxed those starts. To find two states that a downhill path joins, one charge's structure is then given the other charge and relaxed. Each method relaxed both states at those spins, and followed each along the line through the minima, with closed shells kept unpolarised. Lower electronic states were searched for at both minima's structures, and not at the other points. The points take a looser SCF tolerance than the default, which moved a test's energy by under 0.2 meV. Where the carrier leaves its orbital on the defect, the difference of the two curves is extended as a straight line. Levels have Kumagai and Oba's correction (Phys. Rev. B 89, 195205), and count from that method's own band edges. The ions beyond the cell are added, as a second vibration that a point charge displaces, to the relaxation energies, Huang–Rhys factors, light, barriers and cross-sections. Cross-sections follow Alkauskas, Yan and Van de Walle (Phys. Rev. B 90, 075202), on each method's anharmonic curves. All take HSE06's electron–phonon coupling with the bands within 26 meV of the edge, uncorrected for the cell's charge, and a point charge's Sommerfeld factor at HSE06's harmonic mean mass. That analysis is by our own code. There is no spin–orbit coupling, dispersion term, vibrational entropy or narrowing of the gap by vibrations.", "lab_check": {"result": "This kind missed most of the marks that were set before it was compared with measurements. Only its levels passed. The figures are HSE06's, mostly for Si, Ge and GaN, and no gate oxide or silicon nitride was checked.", "levels": "Passed in HSE06 and DD-r²SCAN, and missed in the other two. 55 of 57 were found, and missed by 0.13 eV on average (10% of the gap), and by up to 0.67. DD-r²SCAN's missed by 0.13, HISS's by 0.18 and r²SCAN's by 0.28. Differences within a host missed by 0.14 eV, which is 90% of their mean size, though those over 0.2 eV had the right sign in 93% of pairs. The only three in oxides (Ga₂O₃ and ZnO) were all about 0.4 eV too shallow (34 to 71% of their depth). HSE06's gaps of GaN and AlN are 8% too narrow, and the other hybrids' 5 to 16% too wide. Oxides' gaps may be further off.", "relaxation_energies": "Missed. 20 were too large by 0.17 eV on average (53% of the measured mean), as an offset and not a factor, and the other hybrids' were larger still. In GaN about 0.07 eV of that comes from how the measured ones are defined. Changes within a host were good to 28%, and those over 0.1 eV had the right sign in 96% of pairs. Ten phonon energies were 37% too low, largely as they leave out the ions beyond the cell.", "light": "Missed. All 16 energies were too low, by 0.45 eV on average (17%; DD-r²SCAN's missed by 12% and HISS's by 11%) and by up to 1.3 in ZnO, though changes over 0.2 eV within a host all had the right sign. Ten widths in GaN were within 11% on average, but their order was unreliable.", "cross_sections": "Missed badly. 30 of 44 got a value. The 16 that release under three times their relaxation energy were off by a median factor of 10, and by up to 10⁵. The other 14 were off by a median factor of about 6,000, and by up to 10¹⁰ or more, nearly all too low, as were all 7 at attractive centres.", "barriers": "Missed. The cross-sections' own had a value for only 11, which missed by 0.02 eV on average, or as much as their size. Of the 16 classical barriers on the curves, 8 were under 0.1 eV, and the rest were 0.12 to 2.3 eV. So a high barrier or a small cross-section here doesn't show that the real capture is slow."}, "known_error": "A random sample, of 69 levels of 25 defects, was repeated in HSE06 in a cell about twice as large, at one k-point. In gaps over 2 eV the levels moved by 0.3% of the gap on average, the relaxation energies by 1.5% of their mean and the barriers by 5% of theirs. In narrower gaps those were 1.3%, 7% and 27%, the last mostly in a few cases. Cross-sections typically moved under twofold, but at worst by over 10⁵ (in Ge). By the later, fuller set of those repeats, about one in nine distances between the minima, and one in seven Huang–Rhys factors, moved by 10% or more. Searching 26 crossings in all coordinates changed their barriers by about 20% of their mean, and lowered 5 by over 0.1 eV. In a small cell, VASP's HSE06 repeated 172 sums of the two relaxation energies to 0.3% of their mean in the wider gaps, and to 0.5% in the narrower. In one more it ended in another electronic state, and was 55% higher. A barrier that rests on an extended curve is rough. Searching 61 defects again, with three times the random moves, found a lower state at 7 of their 183 stable charges (4%).", "definitions": "Q is the mass-weighted distance along the straight line from the higher charge's minimum (x = 0) to the lower's (x = 1). A charge's relaxation energy is its energy at the other's structure above its own minimum. Its phonon energy is from the cell's curvature along Q about that minimum, and its Huang–Rhys factor counts the phonons in its relaxation. A barrier on the curves is the least classical energy at which the two states meet, with the carrier at its band's edge. Tunnelling or a crossing off the line can make a real activation energy far lower, and a repulsive centre's field adds to it. Marcus's is (released − λ)²/4λ, for the mean relaxation energy λ, where the two are within twofold. A capture is inverted if it releases more than the final charge's relaxation energy. Light's energies are vertical ones, between the level and that band's edge. They're given where they lie in the gap and both charges keep the carrier on the defect, and don't show that it glows. A width is at half height, for a Gaussian. It takes one vibration along the line for all those in the cell, and so is narrower than they would give wherever soft and stiff ones both take part. A cross-section is for direct capture by many phonons alone, into one final structure, and is the coefficient over √(3kT/m), with the density-of-states mass. It leaves out capture through excited or hydrogen-like states, other vibrations, Auger capture and light, so a real one can be far larger. The carrier is taken to be in its band, though many oxides trap holes by themselves. A host's atom between the sites, with an empty site beside it, has sometimes just swung aside by about 1 Å, with its bonds whole. A small v is a vacancy.", "notes_with_values_in_HSE06_unless_they_name_another_method": ["In this host HSE06 traps a hole with no defect, about 0.35 eV from its band's edge. So a defect binds one only by as much as its level is deeper than that.", "Some of these results are doubtful; see the notes after them."], "band_gap_eV": {"HSE06": 5.62, "DD-r²SCAN": 6.33, "HISS": 6.49, "r²SCAN": 4.47}, "level_above_valence_band_eV": {"HSE06": 5.26, "DD-r²SCAN": 5.59, "HISS": 5.94, "r²SCAN": 4.38}, "distance_between_the_minima_u½Å": {"HSE06": 1.49, "DD-r²SCAN": 1.49, "HISS": 1.47, "r²SCAN": 1.44}, "longest_move_of_an_atom_Å": {"HSE06": 0.14, "DD-r²SCAN": 0.16, "HISS": 0.16, "r²SCAN": 0.12}, "part_of_each_relaxation_energy_from_ions_beyond_the_cell_eV": 0.29, "states": [{"charge": -1, "net_spin_μB": 1, "structure_in_HSE06": "One Ta lies on a 7-fold site of Hf, with 7 O at 2.02 to 2.23 Å. One Y lies on a 7-fold site of Hf, with 7 O at 2.18 to 2.35 Å. Those two atoms are 3.73 Å apart.", "relaxation_energy_eV": {"HSE06": 0.82, "DD-r²SCAN": 0.88, "HISS": 0.95, "r²SCAN": 0.67}, "phonon_energy_meV": {"HSE06": 45, "DD-r²SCAN": 48, "HISS": 51, "r²SCAN": 39}, "Huang_Rhys_factor": {"HSE06": 15.0, "DD-r²SCAN": 16.0, "HISS": 16.0, "r²SCAN": 13.0}}, {"charge": -2, "net_spin_μB": 2, "structure_in_HSE06": "One Ta lies on a 7-fold site of Hf, with 7 O at 2.11 to 2.27 Å. One Y lies on a 7-fold site of Hf, with 7 O at 2.15 to 2.36 Å. Those two atoms are 3.75 Å apart.", "relaxation_is_a_rough_one_from_an_extended_curve_in": "r²SCAN", "relaxation_energy_eV": {"HSE06": 0.71, "DD-r²SCAN": 0.79, "HISS": 0.87, "r²SCAN": 0.56}, "phonon_energy_meV": {"HSE06": 42, "DD-r²SCAN": 45, "HISS": 48, "r²SCAN": 36}, "Huang_Rhys_factor": {"HSE06": 14.0, "DD-r²SCAN": 15.0, "HISS": 15.0, "r²SCAN": 11.0}}], "electron_capture": {"reaction": "Ta_Hf–Y_Hf(-1) + e⁻ → Ta_Hf–Y_Hf(-2)", "centre": "repulsive", "energy_released_eV": {"HSE06": 0.36, "DD-r²SCAN": 0.74, "HISS": 0.55, "r²SCAN": 0.08}, "barrier_on_the_curves_eV": {"HSE06": 0.05, "DD-r²SCAN": 0.0, "HISS": 0.03}, "Marcus's_barrier_eV": {"HSE06": 0.05, "DD-r²SCAN": 0.0, "HISS": 0.04, "r²SCAN": 0.11}, "absorbed_light_that_frees_the_carrier_eV": {"HSE06": 1.18, "DD-r²SCAN": 1.62, "HISS": 1.5, "r²SCAN": 0.76}, "doubts_on_the_cross_section": "With the coupling at Ta_Hf–Y_Hf(-1) instead, HSE06 gives 7.8e-17 cm².", "direct_multiphonon_cross_section_at_300_K_cm²": {"HSE06": 3.4e-18, "DD-r²SCAN": 1.9e-17, "HISS": 5.7e-18, "r²SCAN": 2.9e-19}, "its_range_among_the_hybrids_in_decades": 0.7, "in_HSE06": {"coupling_eV_per_u½Å": 0.013, "coupling_taken_at": "Ta_Hf–Y_Hf(-2)", "Sommerfeld_factor_at_300_K": 0.015, "coefficient_at_300_K_cm³_per_s": 3e-11, "cross_section_cm²": {"150 K": 8.6e-19, "450 K": 6.7e-18}, "its_activation_energy_near_300_K_eV": 0.05}}, "hole_capture": {"reaction": "Ta_Hf–Y_Hf(-2) + h⁺ → Ta_Hf–Y_Hf(-1)", "centre": "attractive", "energy_released_eV": {"HSE06": 5.26, "DD-r²SCAN": 5.59, "HISS": 5.94, "r²SCAN": 4.38}, "barrier_rests_on_an_extended_curve_in": "HSE06, DD-r²SCAN, HISS and r²SCAN", "barrier_on_the_curves_eV": {"HSE06": "over 2.5", "DD-r²SCAN": "over 2.5", "HISS": "over 2.5", "r²SCAN": "over 2.5"}, "Marcus's_barrier_eV": {"HSE06": "over 2.5", "DD-r²SCAN": "over 2.5", "HISS": "over 2.5", "r²SCAN": "over 2.5"}, "emitted_light_eV": {"HSE06": 4.44, "DD-r²SCAN": 4.71, "HISS": 4.99, "r²SCAN": 3.71}, "its_width_at_0_K_eV": {"HSE06": 0.52, "DD-r²SCAN": 0.54, "HISS": 0.57, "r²SCAN": 0.47}, "doubts_on_the_cross_section": "In HSE06 the capture releases over three times its relaxation energy, where one vibration gives far too little, and other routes usually take over. An attractive centre often captures much faster through its hydrogen-like states.", "direct_multiphonon_cross_section_at_300_K_cm²": {"HSE06": "under 1e-24", "DD-r²SCAN": "under 1e-24", "HISS": "under 1e-24", "r²SCAN": "under 1e-24"}, "in_HSE06": {"coupling_eV_per_u½Å": 0.001, "coupling_taken_at": "Ta_Hf–Y_Hf(-1)", "Sommerfeld_factor_at_300_K": 18.0}}, "agreement_between_methods": {"the_level_lies": {"in the gap's upper half": "HSE06, DD-r²SCAN, HISS and r²SCAN"}, "the_lower_barrier_on_the_curves_is": {"the electron's": "HSE06, DD-r²SCAN, HISS and r²SCAN"}, "the_electron's_capture_is": {"not inverted": "HSE06, DD-r²SCAN, HISS and r²SCAN"}, "the_hole's_capture_is": {"inverted": "HSE06, DD-r²SCAN, HISS and r²SCAN"}, "range_of_λ_among_the_hybrids_as_percent_of_its_mean": 17}, "atoms_in_HSE06": {"orbital_that_takes_the_carrier": "By Löwdin's projections at x = 0.5 and one k-point, which can make like atoms differ, it has 63% on Ta1 (mostly d) and 5% on Zr1 (mostly d), and 3% on the half of the atoms that is furthest from the defect.", "bonds_and_near_distances_that_change_most_Å_from_-1_to_-2": ["O1–Ta1 2.020 → 2.105", "O2–Ta1 2.039 → 2.123", "Zr1–O1 2.069 → 1.992", "Hf1–O5 2.215 → 2.139", "Zr3–O2 2.167 → 2.095", "Zr2–O6 2.271 → 2.202"], "columns": "atom | place at x = 0, in Å from the defect's middle | move to x = 1, in Å | moments at x = 0 and 1, in μB | Bader charges likewise", "nearest_atoms": ["Ta1 | -1.28 -1.35 -0.02 | 0.01 -0.04 0.00 | 0.70 1.28 | 2.69 2.29", "Y1 | 1.28 1.35 0.02 | -0.01 0.00 0.00 | 0.01 0.01 | 2.27 2.26", "O1 | 0.38 -0.47 -0.76 | -0.01 0.09 -0.11 | 0.02 0.05 | -1.36 -1.38", "O2 | -2.23 0.31 -0.73 | 0.00 0.06 -0.01 | 0.02 0.04 | -1.37 -1.37", "O3 | -0.77 -0.28 1.72 | 0.03 0.01 0.00 | 0.01 0.02 | -1.36 -1.37", "O4 | -2.69 -2.27 1.27 | -0.06 -0.01 0.03 | 0.02 0.04 | -1.38 -1.39", "O5 | -0.25 -2.76 -1.27 | 0.06 -0.07 0.01 | 0.03 0.05 | -1.37 -1.40", "O6 | -0.09 -2.67 1.24 | 0.00 -0.06 0.06 | 0.01 0.04 | -1.38 -1.39", "O7 | -0.13 2.45 1.33 | 0.00 0.01 0.00 | 0.00 0.00 | -1.39 -1.39", "O8 | -2.88 -2.29 -1.26 | -0.03 -0.05 -0.01 | 0.02 0.03 | -1.38 -1.39", "O9 | 3.12 0.31 -0.80 | 0.01 0.01 0.01 | 0.00 0.00 | -1.38 -1.38", "O10 | 1.89 0.36 1.97 | 0.01 -0.01 -0.01 | 0.00 0.00 | -1.37 -1.37", "O11 | 2.44 2.81 -1.31 | 0.00 0.00 0.00 | 0.00 0.00 | -1.40 -1.40", "O12 | 2.61 2.78 1.31 | 0.00 0.01 0.00 | 0.00 0.00 | -1.39 -1.39", "Zr1 | 0.98 -1.33 -2.55 | -0.03 0.02 0.01 | 0.02 0.07 | 2.73 2.69", "Zr2 | -1.66 -3.67 2.54 | 0.00 0.01 -0.01 | 0.01 0.03 | 2.73 2.72", "Hf1 | 1.32 -3.68 -0.02 | 0.00 0.01 0.00 | 0.01 0.02 | 2.77 2.77", "Zr3 | -1.65 1.37 -2.53 | 0.01 -0.03 0.03 | 0.01 0.03 | 2.73 2.72"]}, "curves_in_HSE06": {"columns": "x | Q in u½Å | the cell's energy in eV above its own minimum, of Ta_Hf–Y_Hf(-1) | of Ta_Hf–Y_Hf(-2). Brackets mark a point that the curve leaves out, as one charge's electrons are changing their state there or before it, and a dash one that wasn't obtained.", "points": ["-2.54 | -3.78 | 2.695 | –", "-1.65 | -2.46 | 1.354 | –", "-1.07 | -1.59 | 0.593 | –", "-0.51 | -0.76 | 0.139 | (0.625)", "0.00 | 0.00 | 0.000 | 0.425", "0.25 | 0.37 | 0.033 | 0.249", "0.50 | 0.74 | 0.133 | 0.114", "0.75 | 1.12 | 0.300 | 0.029", "1.00 | 1.49 | 0.532 | 0.000", "1.55 | 2.31 | 1.275 | 0.148", "2.11 | 3.14 | (2.285) | 0.607", "2.67 | 3.98 | – | 1.403", "3.27 | 4.86 | – | 2.601"]}, "host_crystal": {"primitive_cell_Å": ["0.0000 5.0511 0.0000", "-0.0077 0.0000 5.0781", "5.2654 0.0000 -0.0080"], "supercell_matrix": [[-2, 1, -1], [1, -2, -1], [-1, -2, 1]], "nearest_image_Å": 12.5, "means_over_directions_in_r²SCAN": {"optical_permittivity": 4.88, "static_permittivity": 23.6, "mean_longitudinal_optical_phonon_meV": 83}, "masses_of_one_band_and_valley_in_HSE06": {"electron": {"density_of_states": 1.8, "harmonic_mean": 1.8}, "hole": {"density_of_states": 2.5, "harmonic_mean": 1.7}}}, "notes_on_the_results": {"notes_with_values_in_HSE06_unless_they_name_another_method": ["Ta_Hf–Y_Hf(-2) is never the lowest charge (a negative U), by at least 0.01 eV: -1 and -4 are equal at 5.25 eV from the valence band's edge.", "In the search for starts Ta_Hf–Y_Hf(-2) had another spin within 0.1 eV, so its spin is undecided.", "In the search for starts this pair at -2 lay above its separated parts at every Fermi level, so there it isn't bound, and would last only while they can't move."]}, "run_times": ["HSE06 relaxation and search for lower electronic states in our DFT code, 3 runs (144 atoms): 32 to 49 s each on one H100.", "HSE06 in our DFT code: both charges' relaxations, the points of both curves, and the searches for lower electronic states (144 atoms): 307 s on one H100.", "HSE06 relaxation of the perfect supercell, and band edges in the primitive cell, in our DFT code (144 atoms): 24 s on one H200.", "HSE06 electron–phonon couplings with the band edges in our DFT code (144 atoms): 197 s on one H100.", "DD-r²SCAN in our DFT code: both charges' relaxations, the points of both curves, and the searches for lower electronic states (144 atoms): 371 s on one H100.", "DD-r²SCAN relaxation of the perfect supercell, and band edges in the primitive cell, in our DFT code (144 atoms): 24 s on one H200.", "HISS in our DFT code: both charges' relaxations, the points of both curves, and the searches for lower electronic states (144 atoms): 432 s on one H100.", "HISS relaxation of the perfect supercell, and band edges in the primitive cell, in our DFT code (144 atoms): 34 s on one H200.", "r²SCAN in our DFT code: both charges' relaxations, the points of both curves, and the searches for lower electronic states (144 atoms): 1,125 s on 32 vCPUs (Intel Xeon 6975P-C).", "r²SCAN relaxation of the perfect supercell, and band edges in the primitive cell, in our DFT code (144 atoms): 17 s on 32 vCPUs (AMD EPYC)."]}